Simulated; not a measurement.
{"material": "amorphous Zn₀.₈Si₀.₂O₀.₈₇N₀.₂₂ on GaN", "family": "amorphous insulators on GaN and silicon carbide", "design": {"channel": "GaN", "host": "Zn", "guest": "Si", "share": 0.2, "nitrogen": 0.2}, "what": "one cell of amorphous Zn₀.₈Si₀.₂O₀.₈₇N₀.₂₂", "formula": "Zn52N14O57Si13", "method": "Quenched from the melt with the learned potential PET-MAD, which also gave the vibrations, and relaxed with its cell in r²SCAN (our DFT code). The gap with vibrations is from one snapshot, so its difference from the gap at rest is noisy. A gap is at Γ. It passes over one filled level for every 20 anions, and up to as many empty ones that are spread over fewer than ten atoms. The optical permittivity is from r²SCAN in VASP.", "check_against_measurements": {"summary": "Barriers for holes were compared with 18 photoemission values from three groups, mostly of simple oxides on GaN. A change of insulator within one group's values was 0.63 eV off, against 1.03 eV for predicting no change, but among the metal oxides alone it was hardly better than predicting no change. Barriers for electrons failed the same check (1.6 eV off, no better than no change), and oxynitrides, the interface's own dipole and the other properties are unchecked.", "properties": {"barrier for holes": {"bar": "missed, with an error in a change of 0.63 eV, where 0.5 was allowed and predicting no change gives 1.03", "least_change_taken_as_resolved": "0.65 eV"}}, "failed": {"barrier for electrons": "an error in a change of 1.63 eV, against a bar of 0.50 and 1.60 for predicting no change"}}, "known_limit": "Against 12 measured cases on GaN and SiC, ten of this method's conduction edges were within about 0.8 eV, as often high as low. MgO's was about 3 eV too low, and that of an oxide of Al and Ti 1.5 eV too high. So a change in the barrier for electrons between insulators was no better than predicting none.", "caveats": ["By our own rule, a cell is partly crystallised if its cations' strongest Bragg peak is over half a perfect crystal's. Glassy ones have 0.15 to 0.4 of it, and some lie between.", "The hybrid's gaps of these glasses can miss those of real films by about 2 eV either way. Silica's is 9.9 eV against a measured 8.9 (Afanas'ev and Stesmans, 2000), and MgO's barriers on GaN are 2.3 eV for holes and 0.1 for electrons, against a measured 1.2 and 2.8 (Supardan and colleagues, 2019)."], "quench_ps": 15.3, "partly_crystallised": false, "density_g_cm3": 4.242, "optical_permittivity_zz": 3.403, "gap_ev": {"r2scan": 1.906, "hse06": 2.959, "dielectric_dependent_pbe0": 4.064, "dielectric_dependent_pbe0_with_vibrations": 4.036}, "cations": {"Si": {"anions_around": 4.0, "median_bond_angstrom": 1.645}, "Zn": {"anions_around": 3.615, "median_bond_angstrom": 1.971}}, "largest_force_left_ev_angstrom": 0.033, "structure_from_learned_potential": {"lattice_angstrom": [[12.419, 0.0, 0.0], [0.0, 12.419, 0.0], [0.0, 0.0, 12.419]], "sites_fractional": [["O", 0.6228, 0.2026, 0.1544], ["Zn", 0.1611, 0.0883, 0.7513], ["O", 0.7272, 0.0586, 0.3441], ["O", 0.4071, 0.203, 0.1703], ["Zn", 0.4417, 0.3263, 0.4558], ["O", 0.1715, 0.6278, 0.5848], ["Si", 0.5255, 0.6525, 0.6609], ["Zn", 0.9413, 0.2401, 0.0563], ["Zn", 0.3976, 0.4613, 0.0243], ["O", 0.2442, 0.4659, 0.9792], ["Zn", 0.629, 0.1979, 0.5422], ["N", 0.6394, 0.5811, 0.6178], ["O", 0.7506, 0.2977, 0.3276], ["O", 0.7084, 0.713, 0.1273], ["Zn", 0.0823, 0.1074, 0.2814], ["O", 0.8325, 0.7382, 0.7302], ["Zn", 0.3753, 0.7801, 0.93], ["Zn", 0.3655, 0.1984, 0.6587], ["Zn", 0.9869, 0.6653, 0.1234], ["O", 0.2579, 0.6754, 0.9028], ["Si", 0.9682, 0.4925, 0.4941], ["O", 0.559, 0.1424, 0.6969], ["Si", 0.7578, 0.9537, 0.2736], ["O", 0.6511, 0.8955, 0.2255], ["Zn", 0.6317, 0.8406, 0.0586], ["O", 0.0916, 0.8617, 0.4336], ["Zn", 0.3945, 0.5253, 0.5272], ["O", 0.3008, 0.0636, 0.6924], ["Zn", 0.0011, 0.4631, 0.7522], ["O", 0.0278, 0.9487, 0.2298], ["N", 0.0154, 0.1356, 0.1411], ["N", 0.095, 0.2055, 0.6729], ["Si", 0.0105, 0.9398, 0.9024], ["Zn", 0.4032, 0.1095, 0.4271], ["O", 0.6813, 0.5666, 0.9696], ["Zn", 0.1777, 0.7921, 0.5497], ["Zn", 0.1342, 0.7269, 0.8165], ["Zn", 0.4912, 0.0072, 0.9946], ["Zn", 0.2192, 0.961, 0.3948], ["O", 0.4989, 0.7256, 0.5495], ["Zn", 0.7157, 0.1021, 0.0798], ["Zn", 0.7811, 0.3356, 0.1907], ["O", 0.7062, 0.6412, 0.3604], ["Zn", 0.0286, 0.1842, 0.5376], ["Zn", 0.256, 0.984, 0.9465], ["Zn", 0.8557, 0.6558, 0.3768], ["O", 0.5112, 0.3642, 0.0678], ["O", 0.4681, 0.977, 0.4093], ["O", 0.168, 0.4377, 0.7603], ["O", 0.088, 0.8021, 0.6767], ["N", 0.8369, 0.3547, 0.0566], ["Zn", 0.7849, 0.6314, 0.6236], ["O", 0.5136, 0.4577, 0.4602], ["O", 0.657, 0.0438, 0.5487], ["O", 0.0797, 0.5178, 0.4239], ["Zn", 0.117, 0.1323, 0.0134], ["O", 0.2927, 0.5925, 0.4161], ["Zn", 0.7893, 0.2865, 0.9142], ["Zn", 0.9879, 0.8295, 0.3191], ["Zn", 0.9892, 0.2316, 0.7856], ["Zn", 0.7704, 0.0024, 0.9009], ["Zn", 0.5365, 0.2283, 0.8299], ["O", 0.8475, 0.1595, 0.7247], ["Zn", 0.553, 0.6463, 0.9058], ["O", 0.2565, 0.086, 0.0732], ["O", 0.6478, 0.9835, 0.0022], ["O", 0.0333, 0.8103, 0.8967], ["O", 0.0051, 0.4225, 0.5978], ["Zn", 0.9174, 0.6964, 0.8653], ["O", 0.9056, 0.2123, 0.4548], ["Zn", 0.1605, 0.3391, 0.63], ["O", 0.4821, 0.5061, 0.8992], ["Zn", 0.6991, 0.8163, 0.7793], ["Zn", 0.6417, 0.4408, 0.5556], ["O", 0.5607, 0.7232, 0.7667], ["N", 0.7123, 0.9767, 0.746], ["N", 0.3891, 0.9288, 0.9068], ["Zn", 0.9387, 0.8533, 0.6931], ["O", 0.1195, 0.6258, 0.0627], ["Si", 0.7502, 0.6711, 0.0123], ["O", 0.4109, 0.2986, 0.7652], ["Zn", 0.7876, 0.9955, 0.4797], ["O", 0.8857, 0.4243, 0.4178], ["O", 0.0613, 0.2614, 0.9336], ["N", 0.8837, 0.6365, 0.0067], ["O", 0.9553, 0.6912, 0.2674], ["O", 0.3023, 0.8426, 0.4748], ["N", 0.8918, 0.9749, 0.5933], ["O", 0.5014, 0.7464, 0.0175], ["O", 0.4335, 0.995, 0.1506], ["Zn", 0.1574, 0.3718, 0.8997], ["O", 0.7241, 0.7727, 0.9313], ["Zn", 0.6126, 0.4269, 0.9462], ["N", 0.1199, 0.023, 0.8901], ["Zn", 0.8707, 0.4902, 0.0173], ["Si", 0.8225, 0.3095, 0.4395], ["Zn", 0.6049, 0.6342, 0.4661], ["O", 0.958, 0.9511, 0.0236], ["O", 0.8309, 0.8823, 0.355], ["O", 0.826, 0.0054, 0.1696], ["Si", 0.1925, 0.5424, 0.4839], ["O", 0.3433, 0.2246, 0.5086], ["O", 0.5048, 0.1687, 0.9776], ["O", 0.6599, 0.3248, 0.8405], ["O", 0.5092, 0.9361, 0.6636], ["O", 0.246, 0.4365, 0.5414], ["Zn", 0.4532, 0.881, 0.5269], ["Zn", 0.6306, 0.7272, 0.2613], ["Si", 0.9579, 0.0095, 0.1391], ["O", 0.1021, 0.0827, 0.4305], ["Zn", 0.6388, 0.1794, 0.3103], ["O", 0.0226, 0.6126, 0.7791], ["Si", 0.3407, 0.0857, 0.1728], ["Si", 0.5084, 0.2351, 0.0912], ["Si", 0.2301, 0.5948, 0.0114], ["N", 0.4746, 0.7521, 0.2824], ["N", 0.9074, 0.613, 0.526], ["N", 0.412, 0.5706, 0.6777], ["Zn", 0.0125, 0.9744, 0.5028], ["Si", 0.8429, 0.0291, 0.7125], ["Zn", 0.0145, 0.6639, 0.6279], ["N", 0.7318, 0.3182, 0.5482], ["Zn", 0.4308, 0.6986, 0.1512], ["N", 0.9106, 0.9662, 0.8141], ["Zn", 0.3947, 0.9711, 0.7626], ["Zn", 0.4905, 0.9109, 0.2733], ["Zn", 0.2565, 0.5545, 0.7099], ["O", 0.3379, 0.5991, 0.088], ["Si", 0.6084, 0.0225, 0.6681], ["Zn", 0.4362, 0.4443, 0.7648], ["O", 0.2789, 0.0692, 0.2889], ["Zn", 0.3662, 0.7266, 0.3855], ["Zn", 0.7957, 0.307, 0.6887], ["O", 0.8177, 0.143, 0.9709], ["O", 0.8914, 0.3616, 0.8003], ["O", 0.5359, 0.2092, 0.4156]]}, "structure_after_r2scan": {"lattice_angstrom": [[12.236, -0.349, -0.008], [-0.349, 12.653, 0.315], [-0.008, 0.315, 12.337]], "sites_fractional": [["O", 0.6324, 0.1932, 0.1613], ["Zn", 0.1544, 0.0897, 0.7523], ["O", 0.7463, 0.0615, 0.349], ["O", 0.4156, 0.1953, 0.1742], ["Zn", 0.4296, 0.3227, 0.4437], ["O", 0.1699, 0.6317, 0.5868], ["Si", 0.5235, 0.6562, 0.6578], ["Zn", 0.9473, 0.2361, 0.0592], ["Zn", 0.4023, 0.4495, 0.028], ["O", 0.2446, 0.4583, 0.9825], ["Zn", 0.6082, 0.2124, 0.5574], ["N", 0.6342, 0.5882, 0.6141], ["O", 0.7425, 0.2937, 0.3394], ["O", 0.7038, 0.7134, 0.1207], ["Zn", 0.1033, 0.1041, 0.2732], ["O", 0.8374, 0.749, 0.7187], ["Zn", 0.3788, 0.7831, 0.9176], ["Zn", 0.3319, 0.2055, 0.6442], ["Zn", 0.9933, 0.659, 0.1155], ["O", 0.2616, 0.6688, 0.8988], ["Si", 0.9626, 0.4985, 0.4981], ["O", 0.5585, 0.1355, 0.7098], ["Si", 0.7761, 0.9529, 0.2941], ["O", 0.6655, 0.8926, 0.2546], ["Zn", 0.6329, 0.8285, 0.0336], ["O", 0.0869, 0.8481, 0.4362], ["Zn", 0.3921, 0.523, 0.5242], ["O", 0.2893, 0.0608, 0.6815], ["Zn", 0.995, 0.4683, 0.7598], ["O", 0.0482, 0.9423, 0.2205], ["N", 0.0271, 0.1311, 0.137], ["N", 0.0955, 0.2078, 0.6723], ["Si", 0.0101, 0.9364, 0.9066], ["Zn", 0.3983, 0.1077, 0.4216], ["O", 0.6702, 0.5623, 0.9748], ["Zn", 0.1817, 0.7935, 0.5542], ["Zn", 0.129, 0.7262, 0.8278], ["Zn", 0.4942, 0.0063, 0.9957], ["Zn", 0.2081, 0.9604, 0.4026], ["O", 0.5039, 0.7382, 0.5473], ["Zn", 0.7219, 0.0871, 0.0948], ["Zn", 0.7742, 0.3189, 0.1963], ["O", 0.7082, 0.6499, 0.3594], ["Zn", 0.0273, 0.1492, 0.5456], ["Zn", 0.262, 0.9812, 0.9434], ["Zn", 0.8605, 0.6608, 0.3768], ["O", 0.5218, 0.3567, 0.0679], ["O", 0.4779, 0.989, 0.3988], ["O", 0.1613, 0.4437, 0.7624], ["O", 0.0925, 0.803, 0.6818], ["N", 0.8419, 0.3446, 0.0643], ["Zn", 0.7841, 0.638, 0.6227], ["O", 0.5022, 0.4518, 0.459], ["O", 0.6617, 0.0679, 0.5541], ["O", 0.0742, 0.5293, 0.4247], ["Zn", 0.1236, 0.1287, 0.0064], ["O", 0.2919, 0.604, 0.4157], ["Zn", 0.7875, 0.2837, 0.9242], ["Zn", 0.0112, 0.8157, 0.3026], ["Zn", 0.9849, 0.2327, 0.7818], ["Zn", 0.7704, 0.0103, 0.9013], ["Zn", 0.5276, 0.2271, 0.8267], ["O", 0.842, 0.1599, 0.7301], ["Zn", 0.5433, 0.6339, 0.902], ["O", 0.2668, 0.0863, 0.0628], ["O", 0.65, 0.9757, 0.0103], ["O", 0.0305, 0.8093, 0.9048], ["O", 0.9981, 0.4303, 0.605], ["Zn", 0.9078, 0.7004, 0.8622], ["O", 0.889, 0.2176, 0.4794], ["Zn", 0.1423, 0.3493, 0.6302], ["O", 0.4779, 0.4909, 0.8915], ["Zn", 0.7028, 0.8165, 0.7719], ["Zn", 0.634, 0.4516, 0.5504], ["O", 0.56, 0.7213, 0.7648], ["N", 0.7139, 0.9743, 0.7466], ["N", 0.3943, 0.9311, 0.9008], ["Zn", 0.952, 0.8699, 0.6889], ["O", 0.1273, 0.6151, 0.0639], ["Si", 0.7484, 0.6629, 0.0127], ["O", 0.4078, 0.294, 0.7463], ["Zn", 0.8066, 0.0767, 0.4929], ["O", 0.8819, 0.427, 0.4222], ["O", 0.06, 0.2535, 0.9307], ["N", 0.8808, 0.6274, 0.0083], ["O", 0.9584, 0.6858, 0.2582], ["O", 0.3051, 0.8507, 0.4723], ["N", 0.9095, 0.0052, 0.5935], ["O", 0.4999, 0.7377, 0.0051], ["O", 0.433, 0.9927, 0.1505], ["Zn", 0.1544, 0.3697, 0.8999], ["O", 0.7345, 0.7629, 0.9226], ["Zn", 0.6144, 0.4226, 0.9363], ["N", 0.1242, 0.0195, 0.8932], ["Zn", 0.8723, 0.4829, 0.028], ["Si", 0.8116, 0.3154, 0.452], ["Zn", 0.6113, 0.6629, 0.4673], ["O", 0.953, 0.9484, 0.0255], ["O", 0.8606, 0.8858, 0.3668], ["O", 0.8385, 0.0017, 0.1805], ["Si", 0.1891, 0.5522, 0.4855], ["O", 0.3245, 0.2168, 0.4887], ["O", 0.5131, 0.1672, 0.9806], ["O", 0.6612, 0.3222, 0.8372], ["O", 0.5077, 0.9403, 0.6587], ["O", 0.2378, 0.444, 0.5396], ["Zn", 0.4595, 0.8904, 0.5205], ["Zn", 0.6326, 0.7342, 0.2566], ["Si", 0.9684, 0.0053, 0.1391], ["O", 0.0882, 0.069, 0.4249], ["Zn", 0.6345, 0.1617, 0.3272], ["O", 0.0143, 0.6151, 0.7851], ["Si", 0.3433, 0.0806, 0.1693], ["Si", 0.5198, 0.229, 0.0939], ["Si", 0.237, 0.5842, 0.0108], ["N", 0.4741, 0.7571, 0.2752], ["N", 0.906, 0.6147, 0.5271], ["N", 0.4077, 0.5724, 0.673], ["Zn", 0.976, 0.9467, 0.4674], ["Si", 0.8473, 0.0331, 0.7136], ["Zn", 0.0113, 0.6698, 0.6314], ["N", 0.7205, 0.3298, 0.5586], ["Zn", 0.4313, 0.6942, 0.1492], ["N", 0.9139, 0.966, 0.8141], ["Zn", 0.3921, 0.9824, 0.7539], ["Zn", 0.5008, 0.9126, 0.2712], ["Zn", 0.2543, 0.5623, 0.7139], ["O", 0.3481, 0.5852, 0.0861], ["Si", 0.6109, 0.0264, 0.6709], ["Zn", 0.4276, 0.4392, 0.7541], ["O", 0.2719, 0.0642, 0.2828], ["Zn", 0.366, 0.7392, 0.3845], ["Zn", 0.779, 0.3078, 0.7032], ["O", 0.8155, 0.1403, 0.9763], ["O", 0.8907, 0.356, 0.8067], ["O", 0.53, 0.2116, 0.4192]]}, "run_times": ["r²SCAN and HSE06 on the channel's crystal in our DFT code (4 atoms): 11 s on 16 vCPUs (Intel Xeon).", "melt, quench and vibrations of the glass with PET-MAD, 6 runs (136 atoms): 2,108 to 3,114 s each on 4 vCPUs (AMD EPYC, Intel Xeon).", "r²SCAN relaxation of the glass in our DFT code, 6 runs (136 atoms): 397 to 1,046 s each on 16 vCPUs (AMD EPYC, Intel Xeon).", "levels of the glass in our DFT code, once with HSE06 and twice with dielectric-dependent PBE0, 6 runs (136 atoms): 532 to 1,501 s each on 16 vCPUs (AMD EPYC, Intel Xeon).", "melt and quench of the insulator on the channel with PET-MAD, 10 runs (323 atoms): 772 to 1,917 s each on 16 vCPUs (AMD EPYC, Intel Xeon).", "r²SCAN relaxation of the stack in our DFT code, 10 runs (413 atoms): 379 to 1,086 s each on 16 vCPUs (AMD EPYC, Intel Xeon)."]}